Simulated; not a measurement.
{"formula": "Ag(VO)2(PO4)2", "space_group": "P2_1/c", "property": "altermagnetism and spin splitting", "method": {"name": "r²SCAN+U (U = 1 eV on V)", "program": "dft", "known_error": "Its classing of a given order agreed with a second analysis for all 137 antiferromagnets in our tests, so it is as sure as the calculated order and structure."}, "notes": ["These values belong to the calculated collinear order, which may well not be the real one, and another order would have others.", "The remaining notes are on the crystal's structure and ground state.", "r²SCAN+U can choose the wrong magnetic order, or give one to a crystal that really has none.", "A U can give moments to a compound with one d electron that really has none, as it does the metal SrVO₃, and VO₂, whose ions really pair."], "values": {"is_altermagnet": false, "largest_spin_moment_within_a_sphere_μB": 0.72, "best_other_order_less_best_altermagnet_meV_per_magnetic_atom": -2.5}, "structure": {"cell": {"a": 5.253, "b": 8.12, "c": 16.939, "beta": 92.33}, "sites": [["Ag", "4e", 0.0581, 0.2174, 0.1823], ["V", "4e", 0.1472, 0.6334, 0.5708], ["V", "4e", 0.4636, 0.0329, 0.3514], ["P", "4e", 0.3518, 0.0774, 0.8167], ["P", "4e", 0.3682, 0.235, 0.516], ["O", "4e", 0.1109, 0.0322, 0.8595], ["O", "4e", 0.138, 0.1462, 0.0124], ["O", "4e", 0.1859, 0.6887, 0.1101], ["O", "4e", 0.2298, 0.5764, 0.8203], ["O", "4e", 0.3219, 0.5055, 0.2344], ["O", "4e", 0.3414, 0.1104, 0.4469], ["O", "4e", 0.3473, 0.1359, 0.5937], ["O", "4e", 0.353, 0.2347, 0.3014], ["O", "4e", 0.3813, 0.6737, 0.4855], ["O", "4e", 0.4041, 0.5195, 0.6408]], "relaxed_in": "r²SCAN+U (U = 1 eV on V)", "starting_structure": "a measured one from the Crystallography Open Database"}, "ground_state": {"method": "r²SCAN+U", "program": "dft", "energy_above_hull_meV_per_atom": 0, "magnetic_order": "antiferromagnetic"}, "notes_on_the_results": {"notes": ["In the calculated order, spins are parallel out to 3.54 Å, and opposed in all of the V1–V1 pairs at 4.99 Å and in all at 5.25 Å. An element's sites are numbered as they come in the structure. The real crystal's pattern can be another.", "It isn't an altermagnet, since a translation takes one spin's atoms to the other's, which makes the two spins' bands the same at every k-point. Of the orders that were searched, the best altermagnet lies 2.5 meV per magnetic atom higher. That compares the best order of each sort on the structure and k-points of the search's rougher runs, and so leaves out what each gains by relaxing."]}}